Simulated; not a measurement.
{"series": "Al(N(CH3)2)2(dmap)* (dmap is 1-dimethylamino-2-propoxide, C5H12NO), on the clean faces of conductors", "what_changes": "the face", "about": "These values are gathered from the members' own records, and the series may have further members that aren't given here. A pair of members is compared in the methods that have both. The methods disagree on it if two put it in opposite orders, each by more than any stated margin, and it's otherwise too close to tell if one is within that margin. Signs are counted likewise. A percentage is null where the mean size is within the margin. Agreement between methods doesn't show that they're right.", "quantities": [{"quantity": "the energy of Al(N(CH3)2)2(dmap)(g) → Al(N(CH3)2)2(dmap)*, in eV", "methods_and_checks": ["Plane-wave PAW DFT. rev-vdW-DF2 made the structures and vibrations, from starts that learned potentials proposed, and r²SCAN+rVV10, optB88-vdW and RPBE are single points on those structures. optB88-vdW is close kin to rev-vdW-DF2, so their agreement shows little, and RPBE has no dispersion, so it binds large fragments too weakly. A star marks what is adsorbed. Each fragment is alone in its cell on a clean face, where a film that grows is crowded and rough. Energies are electronic, with no zero-point energy unless they say so. Against 9 binding energies of H, O and small molecules on Ru, Rh and Ir, derived from measurements, the mean absolute error was 0.33 eV (29% of the mean size) in rev-vdW-DF2, 0.49 (43%) in r²SCAN+rVV10, 0.33 (29%) in optB88-vdW and 0.29 (25%) in RPBE. In rev-vdW-DF2, all of them were too strong. RPBE's error is mostly that of NH₃ and two alkanes, which it binds too weakly or not at all. In rev-vdW-DF2, 7 differences between them of over 0.2 eV (0.61 on average) were 25% off, and 100% had the right sign. So rev-vdW-DF2 missed our pass mark (0.2 eV and 25%, with differences under 50% off and 85% right in sign). Trends between faces are barely tested. No measured case had a halogen, a precursor or a large ligand, or was on Mo or a compound. In all 26 whole reactions that were checked against tabulated enthalpies (of metal halides, carbonyls and RuO₄), all four methods put the way from the gaseous precursor to the film too far uphill, by a mean 1.6 to 1.9 eV a molecule (47% to 57% of the mean size). Their spread doesn't show this error, and how it's shared among the steps is unknown."], "members": [{"member": "NiAl(100)", "rev-vdW-DF2": -3.32, "r²SCAN+rVV10": -3.55, "optB88-vdW": -3.47, "RPBE": -1.2}, {"member": "NiAl(110)", "rev-vdW-DF2": -2.52, "r²SCAN+rVV10": -2.67, "optB88-vdW": -2.67, "RPBE": -0.25}, {"member": "Ni₂Al₃(10-11)", "rev-vdW-DF2": -3.05, "r²SCAN+rVV10": -3.19, "optB88-vdW": -3.18, "RPBE": -1.09}, {"member": "η₂-CuAl(001)", "rev-vdW-DF2": -3.33, "r²SCAN+rVV10": -3.73, "optB88-vdW": -3.44, "RPBE": -0.91}], "agreement": {"margin": 0.05, "all methods but RPBE": {"on_each_member's_sign": {"agree": 4, "disagree": 0}, "on_each_pair's_order": {"agree": 5, "disagree": 0, "too_close_to_tell": 1}}, "all methods": {"on_each_member's_sign": {"agree": 4, "disagree": 0}, "on_each_pair's_order": {"agree": 4, "disagree": 2}}, "r²SCAN+rVV10 against rev-vdW-DF2": {"on_each_member's_sign": {"agree": 4, "disagree": 0}, "on_each_pair's_order": {"agree": 5, "disagree": 0, "too_close_to_tell": 1}, "mean_difference": -0.23, "mean_absolute_difference_as_percent_of_the_mean_size": 7.5, "mean_absolute_difference_in_changes_between_members_as_percent_of_their_mean_size": 31.9}, "optB88-vdW against rev-vdW-DF2": {"on_each_member's_sign": {"agree": 4, "disagree": 0}, "on_each_pair's_order": {"agree": 5, "disagree": 0, "too_close_to_tell": 1}, "mean_difference": -0.135, "mean_absolute_difference_as_percent_of_the_mean_size": 4.4, "mean_absolute_difference_in_changes_between_members_as_percent_of_their_mean_size": 5.2}, "RPBE against rev-vdW-DF2": {"on_each_member's_sign": {"agree": 4, "disagree": 0}, "on_each_pair's_order": {"agree": 4, "disagree": 1, "too_close_to_tell": 1}, "mean_difference": 2.19, "mean_absolute_difference_as_percent_of_the_mean_size": 71.8, "mean_absolute_difference_in_changes_between_members_as_percent_of_their_mean_size": 56.7}}}]}